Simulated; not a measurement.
{"formula": "HfAl4C4", "space_group": "P-3m1", "property": "dilute substitutional solute", "of": {"solute": "Bi"}, "method": {"name": "r²SCAN supercell, relaxed in a fixed cell and corrected for its strain", "program": "dft", "known_error": "In pure non-magnetic metals, plain r²SCAN missed 22 measured heats of solution by 0.13 eV on average and up to 0.5, 32 changes of volume by 0.6 Å³ and up to 3.8, with transition metals' the worst, and 18 bindings with a vacancy by 0.07 eV and up to 0.2, and all three heats at saturation were 0.3 to 0.7 eV too high; no compound was checked."}, "notes": ["An element's sites are numbered in the order in which the structure lists them.", "The values leave out spin–orbit coupling."], "values": {"replaces": "Al", "site": ["Al", "2c", 0, 0, 0.3514], "heat_of_solution_from_its_element_eV": 3.8, "chemical_potential_of_the_replaced_atom_for_that_heat_from_its_element_eV": -0.39, "heat_of_solution_at_saturation_eV": 3.8, "change_of_volume_Å3_per_solute_atom": 11.2}, "structure": {"cell": {"a": 3.326, "c": 21.924}, "sites": [["Hf", "2d", "1/3", "2/3", 0.0608], ["Al", "2c", 0, 0, 0.165], ["Al", "2c", 0, 0, 0.3514], ["Al", "2d", "1/3", "2/3", 0.5454], ["Al", "2d", "1/3", "2/3", 0.7322], ["C", "1a", 0, 0, 0], ["C", "1b", 0, 0, 0.5], ["C", "2c", 0, 0, 0.2531], ["C", "2d", "1/3", "2/3", 0.6328], ["C", "2d", "1/3", "2/3", 0.8768]], "relaxed_in": "r²SCAN", "starting_structure": "a calculated one from the Materials Cloud three-dimensional crystals database, as copied in the data set Massive Atomic Diversity"}, "ground_state": {"method": "r²SCAN", "program": "dft", "energy_above_hull_meV_per_atom": 12, "magnetic_order": "none"}, "notes_on_the_results": {"notes": ["One atom of Bi took the place of one of Al or C or Hf in a supercell of 126 atoms that repeats every 8.8 Å, and the atoms were relaxed in the fixed cell. Each of ten unlike sites was calculated.", "Its heat of solution on Al2 is 3.80 eV, counted from rhombohedral Bi (space group R-3m). That is for the growth of the host that favours the solute most, with a chemical potential, counted from the element at 0 K, of −0.39 eV for Al, in equilibrium with elemental C and solid Al₄C₃ from the Materials Project. The heat would be 4.01 eV on Al4, 4.15 eV on C2, 4.21 eV on Al1, 4.75 eV on C5, 4.80 eV on Al3, 5.45 eV on Hf, 6.09 eV on C4, 6.65 eV on C3 and 7.18 eV on C1, in the growth that favours each. None of the compounds of Bi that were calculated would form first in that growth, so the heat at saturation is the same. The higher the heat at saturation, the less dissolves.", "With the Bi on Al2, relaxing moves the nearest atoms: 4 C by 0.16 Å outwards on average. The Bi ends 0.04 Å off the site, and as nearest neighbours has 4 C at 2.13 to 2.29 Å. By the cell's stress and the host's bulk modulus, each atom of Bi would swell the crystal by 11.2 Å³, or 96% of a mean atom's volume. For the fixed cell's strain, 0.03 eV has been taken off its energy there. For a large misfit, larger cells changed the heats by up to 0.2 eV in our three tests, and may change them by more. This state has no moments, and no run started with one on the solute.", "On Al4 the Bi would change the volume by +10.6 Å³, and has 4 C at 2.11 to 2.39 Å. On C2 it would change the volume by +24.1 Å³, and has 6 Al at 2.57 Å. On Al1 it would change the volume by +9.9 Å³, and has 4 C at 2.10 to 2.24 Å. On C5 it would change the volume by +21.5 Å³, and has 4 Al at 2.54 to 2.81 Å and 3 Hf at 2.79 Å. On Hf it would change the volume by +11.0 Å³, and has 6 C at 2.43 to 2.53 Å.", "No site between the atoms was calculated. Each cell was relaxed again after the Bi had been pushed 0.3 Å off its place, so that no symmetry could hold it. That gained no more than 0.02 eV. A lower form may still have been missed. Zero-point motion and the entropy of vibrations are left out."]}, "run_times": {"this_property": ["Choice of a supercell, 2 runs: 2 s each on 16 vCPUs (AMD EPYC).", "r²SCAN single point (18 atoms, 784 k-points): 49 s on 16 vCPUs (AMD EPYC).", "r²SCAN single point, 12 runs: from 45 s (18 atoms, 784 k-points) to 8.3 min (126 atoms, 112 k-points) on 16 vCPUs (AMD EPYC), summing to 69 min.", "r²SCAN relaxation in a fixed cell, 30 runs (126 atoms, 12 k-points): from 45 s (5 steps) to 2.4 min (7 steps) on 16 vCPUs, summing to 43 min.", "Together these used 30 vCPU-hours.", "Its runs, timed or not, include those on the perfect crystal, but not any shared ones behind its elements' energies and its competing phases."]}}